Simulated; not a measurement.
{"formula": "Ag2CdSnSe3S", "space_group": "Cm", "property": "Seebeck coefficient against doping and temperature", "of": {"carriers": "holes"}, "method": {"name": "Boltzmann equation at a constant relaxation time, on HSE06's bands with spin–orbit coupling, as our own script fitted them to its levels and r²SCAN's", "program": "The DFT code and BoltzTraP2 26.3.1", "known_error": "In our tests on 16 doped crystals with gaps under 1 eV in r²SCAN, it missed 66 measured coefficients by 20 μV/K in the median, and nine in ten by under 70."}, "notes": ["BoltzTraP2 interpolated the bands from 301 k-points that symmetry leaves distinct, and misses further points near the edges by about 2 meV.", "Each mass is that of one parabolic band with as many holes and the same conductivity or Seebeck coefficient. Those are of the holes alone, and count the undoped crystal's own among them.", "The values without an axis are for grains of all orientations side by side. In so low a symmetry the axes are the conductivity's principal ones, which are found anew at each doping and temperature.", "While one sign of carrier conducts, the coefficient depends on how the relaxation time changes with energy, and not on its length. The second set of values has scattering in proportion to the density of states, which in doped crystals missed measurements by more, nearly always falling short, and sometimes had the wrong sign.", "Doping only moves the Fermi level in the static crystal's bands, which is crude at 10²¹ per cm³. Phonon drag and polarons are left out, and whether the crystal can be so doped or so heated isn't calculated.", "The remaining notes are on the crystal's structure and ground state.", "r²SCAN+rVV10 puts Cu's and Ag's filled d levels too high, so such a compound's gap is typically 0.6 to 1.1 eV too narrow, and can close."], "caution": "Some of these results are doubtful; see the notes after them.", "structure": {"cell": {"a": 8.29, "b": 8.4, "c": 7.368, "beta": 123.9}, "sites": [["Ag", "4b", 0, 0.2329, 0], ["Cd", "2a", 0.4971, 0, 0.4806], ["Sn", "2a", 1.0028, 0, 0.4867], ["Se", "2a", 0.6324, 0, 0.2278], ["Se", "4b", 0.1202, 0.2434, 0.7351], ["S", "2a", 0.1245, 0, 0.253]], "relaxed_in": "r²SCAN+rVV10", "starting_structure": "a calculated one from the Open Quantum Materials Database"}, "values": {"net_doping_per_cm3": [1e+18, 1e+19, 1e+20, 1e+21], "seebeck_coefficient_microvolt_per_K": {"300 K": [450, 261, 120, 64], "600 K": [596, 402, 227, 114], "900 K": [506, 490, 304, 151]}, "seebeck_coefficient_with_scattering_by_density_of_states_microvolt_per_K": {"300 K": [354, 171, 46, 1], "600 K": [475, 285, 116, 27], "900 K": [-373, 316, 180, 56]}, "seebeck_coefficient_by_axis_microvolt_per_K": {"best conducting": {"300 K": [439, 250, 105, 68], "600 K": [577, 382, 210, 111], "900 K": [559, 473, 288, 143]}, "second": {"300 K": [478, 286, 131, 57], "600 K": [609, 413, 232, 106], "900 K": [464, 490, 302, 144]}, "third": {"300 K": [480, 304, 192, 65], "600 K": [671, 476, 290, 129], "900 K": [412, 544, 354, 177]}}, "conductivity_over_relaxation_time_1e18_per_ohm_m_s": {"300 K": [0.055, 0.52, 4.1, 31], "600 K": [0.04, 0.4, 3.7, 29], "900 K": [0.039, 0.33, 3.2, 27]}, "conductivity_over_relaxation_time_by_axis_1e18_per_ohm_m_s": {"best conducting": {"300 K": [0.12, 1.1, 8.0, 48], "600 K": [0.077, 0.75, 6.6, 46], "900 K": [0.064, 0.57, 5.4, 42]}, "second": {"300 K": [0.034, 0.33, 3.1, 24], "600 K": [0.029, 0.29, 2.8, 22], "900 K": [0.031, 0.25, 2.4, 20]}, "third": {"300 K": [0.012, 0.12, 1.3, 20], "600 K": [0.015, 0.15, 1.6, 19], "900 K": [0.023, 0.17, 1.7, 18]}}, "undoped_seebeck_coefficient_microvolt_per_K": {"600 K": -458, "900 K": -310}, "undoped_seebeck_coefficient_with_scattering_by_density_of_states_microvolt_per_K": {"600 K": -676, "900 K": -445}, "undoped_seebeck_coefficient_by_axis_microvolt_per_K": {"best conducting": {"600 K": -274, "900 K": -197}, "second": {"600 K": -518, "900 K": -403}, "third": {"600 K": -631, "900 K": -352}}, "undoped_conductivity_over_relaxation_time_1e18_per_ohm_m_s": {"600 K": 0.0013, "900 K": 0.037}, "undoped_conductivity_over_relaxation_time_by_axis_1e18_per_ohm_m_s": {"best conducting": {"600 K": 0.0016, "900 K": 0.041}, "second": {"600 K": 0.0012, "900 K": 0.035}, "third": {"600 K": 0.0012, "900 K": 0.034}}, "undoped_carriers_of_each_sign_per_cm3": {"600 K": 5500000000000000.0, "900 K": 1.7e+17}, "fermi_level_below_the_valence_band_top_eV": {"300 K": [-0.07, 0.0, 0.09, 0.26], "600 K": [-0.21, -0.09, 0.04, 0.24], "900 K": [-0.39, -0.21, -0.03, 0.21]}, "conductivity_mass_in_electron_masses": {"300 K": [0.52, 0.54, 0.68, 0.92], "600 K": [0.7, 0.71, 0.77, 0.97], "900 K": [0.85, 0.85, 0.89, 1.1]}, "seebeck_mass_in_electron_masses": {"300 K": [0.72, 0.75, 0.97, 2.2], "600 K": [1.1, 1.1, 1.3, 2.1], "900 K": [1.5, 1.5, 1.6, 2.1]}, "highest_power_factor_over_relaxation_time_1e10_W_per_m_K2_s": {"300 K": 13, "600 K": 37, "900 K": 61}, "doping_at_that_power_factor_per_cm3": {"300 K": 1e+21, "600 K": 1e+21, "900 K": 1e+21}, "seebeck_coefficient_at_that_power_factor_microvolt_per_K": {"300 K": 64, "600 K": 114, "900 K": 151}, "with_a_coefficient_of_at_least_100_microvolt_per_K": {"highest_power_factor_over_relaxation_time_1e10_W_per_m_K2_s": {"300 K": 6.9}, "doping_at_that_power_factor_per_cm3": {"300 K": 2e+20}, "seebeck_coefficient_at_that_power_factor_microvolt_per_K": {"300 K": 101}}, "gap_of_these_bands_eV": 0.81}, "ground_state": {"method": "r²SCAN+rVV10", "program": "dft", "energy_above_hull_meV_per_atom": 18, "magnetic_order": "none"}, "notes_on_the_results": {"notes": ["The bands are r²SCAN's, corrected by a fit to HSE06's own levels at 38 k-points. Near the edges the fit misses a point that is left out of it by about 6 meV, on average.", "The bands have a gap of 0.81 eV, against a gap of 0.25 eV in r²SCAN with spin–orbit coupling. HSE06 was made self-consistent on a thin k-mesh, which can widen a narrow gap by about 0.05 eV.", "Within 0.3 eV of their top, the valence bands have maxima at Γ (one valley), at Γ (one valley, 0.12 eV lower) and at the zone-boundary point k = (1, 0, −0.5) (one valley, 0.27 eV lower). Here k is in the reciprocal axes of the conventional cell. Valleys with a barrier of under 15 meV between them count as one.", "The undoped crystal's own electrons and holes change the coefficient by 10 μV/K or more up to 10¹⁸ per cm³ at 900 K, and the second set's often at heavier doping and lower temperature too. Those values hang on the gap, and on giving electrons and holes the same relaxation time.", "The undoped values hang on the gap, and the coefficient above all on the assumption that electrons and holes have the same relaxation time. At 600 K they hold only for a perfect crystal, since a real one's defects can outnumber so few carriers. At 300 K the gap is too wide for the sums to give them.", "The highest power factor is sought among the dopings of 10¹⁷ to 10²¹ per cm³ that give the coefficient the carriers' own sign, and leave the Fermi level within 0.5 eV of the gap. At 300, 600 and 900 K it is still rising at one of those limits. At 300 K its coefficient is under 100 μV/K in size, so the carriers' own conduction of heat would leave a poor thermoelectric."]}, "run_times": {"this_property": ["r²SCAN single point, 2 runs (8 atoms): 12 s (45 k-points) and 30 s (180 k-points) on 4 vCPUs (AMD EPYC).", "r²SCAN single point with band energies (8 atoms, 120 k-points, bands at 172 k-points): 19 s on 16 vCPUs (AMD EPYC).", "r²SCAN single point with band energies (8 atoms, 120 k-points, bands at 5 k-points): 21 s on 4 vCPUs (AMD EPYC).", "r²SCAN+SOC single point with band energies, 8 runs (8 atoms, 100 k-points): from 19 s (bands at 5 k-points) to 78 s (bands at 82 k-points) on 16 vCPUs, summing to 5.2 min.", "Gaussian-process model of a hybrid's correction to the bands, 3 runs: 1 to 2 s each on 4 vCPUs (AMD EPYC), summing to 4 s.", "HSE06+SOC single point with band energies, 2 runs (8 atoms, 16 k-points, light settings): 2.3 min (bands at 12 k-points) and 3.6 min (bands at 18 k-points) on 16 vCPUs (AMD EPYC).", "BoltzTraP2, band interpolation and Boltzmann transport (8 atoms, 8 bands, 301 irreducible k-points): 24 s on 4 vCPUs (AMD EPYC).", "BoltzTraP2, band interpolation and search for valleys (8 atoms, 8 bands, 301 irreducible k-points): 22 s on 4 vCPUs (AMD EPYC).", "Together these used 3.2 vCPU-hours."]}}